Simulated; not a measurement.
{"formula": "CsMgScS3", "space_group": "Cmcm", "property": "refractive index and optical absorption", "method": {"name": "r²SCAN+rVV10 by independent particles, moved to HSE06's gap, without excitons, local fields, phonons or spin–orbit coupling", "program": "dft", "known_error": "In our tests on 54 crystals with direct gaps over 1.2 eV, it missed the refractive index measured below the gap by 3% on average, while Abbe numbers were about a quarter too high, and absorption near the edge was often only half the measured."}, "notes": ["The onsets share the error of HSE06's gap. In our tests on 150 semiconductors to which it gave 1 to 4 eV, HSE06 missed the measured gap by 0.3 eV on average, and was up to about 1 eV too narrow in ionic ones.", "Coordinates of k are in the reciprocal axes of the conventional cell.", "The remaining notes are on the crystal's structure and ground state.", "The gap in r²SCAN+rVV10 is typically 20 to 30% too narrow, by our tests."], "structure": {"cell": {"a": 3.925, "b": 15.316, "c": 10.292}, "sites": [["Cs", "4c", 0, 0.2621, 0.25], ["Mg", "4c", 0, 0.5401, 0.25], ["Sc", "4a", 0, 0, 0], ["S", "4c", 0, 0.95, 0.25], ["S", "8f", 0, 0.3893, 0.5446]], "relaxed_in": "r²SCAN+rVV10", "starting_structure": "a calculated one, made by putting other elements into a structure from the Materials Project or the Crystallography Open Database and relaxing it with the learned potential PET-OMat"}, "values": {"refractive_index_at_long_wavelengths": 2.15, "electronic_permittivity": 4.63, "refractive_index_at_589_nm": 2.26, "refractive_index_at_589_nm_by_polarisation": {"along a": 2.32, "along b": 2.18, "along c": 2.27}, "birefringence_at_long_wavelengths": 0.108, "birefringence_at_589_nm": 0.144, "abbe_number": 14, "onset_of_direct_absorption_at_1_per_μm_eV": 3.54, "onset_above_band_gap_eV": 0.24, "onset_of_direct_absorption_at_10_per_μm_eV": 3.72, "direct_absorption_at_589_nm_per_μm": 0, "efficiency_of_an_ideal_solar_cell_0.5_μm_thick_by_direct_absorption_percent": 1.0}, "ground_state": {"method": "r²SCAN+rVV10", "program": "dft", "energy_above_hull_meV_per_atom": 38, "magnetic_order": "none"}, "notes_on_the_results": {"notes": ["Every transition is moved up by 0.74 eV, which makes the least direct gap 3.54 eV, as in HSE06. The band gap in HSE06 is 3.30 eV, and without phonons nothing is absorbed between the two.", "The transition across r²SCAN+rVV10's least direct gap, at the zone-boundary point k = (0, 1, 0), is allowed: its Kane energy 2|p|²/m is 1.34 eV, as a mean over polarisations (4.0 along a, 0.00 along b and 0.00 along c).", "Some polarisation reaches 1 per μm at 3.54 eV, and at 3.62 eV all of them do, a spread of 0.09 eV. By axis, it is first reached at 3.54 eV along a, 3.62 eV along b and 3.57 eV along c.", "Up to 11 eV, the mean ε₂, smoothed by 0.1 eV, has peaks of 5.1 at 4.7 eV, 6.1 at 5.5 eV and 5.5 at 7.2 eV."]}, "run_times": {"this_property": ["HSE06 single point with band energies (12 atoms, 48 k-points, bands at 3 k-points): 30 s on 16 vCPUs (Intel Xeon).", "r²SCAN+rVV10 single point with independent-particle optics (12 atoms, 81 k-points, 115 bands, k·p interpolation between the k-points): 2.1 min on 4 vCPUs (Intel Xeon).", "r²SCAN+rVV10 single point with independent-particle optics (12 atoms, 81 k-points, 1 k-point for the optics, 35 empty bands): 55 s on 4 vCPUs (Intel Xeon).", "Together these used 20 vCPU-minutes."]}}